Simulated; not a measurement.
{"reaction": "CrI2 → CrI + I", "what": "Loss of I from chromium diiodide as a radical, in the gas", "about": "Each species is calculated as one uncharged molecule in vacuum, in its lowest form found, whatever its form in a real solid, liquid or vapour. Molecules are chosen to fill series, and some have never been made.", "series": ["Loss of I from MI2 as a radical, in the gas", "Loss of X from CrX2 as a radical, in the gas", "Loss of I from CrIₙ as a radical, in the gas"], "method": {"program": "The DFT code, in Gaussian basis sets, with all electrons and scalar relativity (X2C).", "structures": "Shapes, conformers and spins were searched with the learned potential OrbMol-v2. The lowest few of each spin were then relaxed in PBE0-D3(BJ), which also gave the harmonic vibrations. That used x2c-TZVPPall on C and H, and the energies' basis on other atoms.", "energies": "Single points on those structures, each with a search for lower electronic states, in x2c-TZVPPall (quadruple zeta from K on) with added diffuse functions, and with no counterpoise correction. Open shells are unrestricted, and so is a singlet where that lowers it. Each species has the spin that is lowest in ωB97M-V, which is the main method. ωB97M(2) is a double hybrid. Its second-order term can fail badly for a partly filled d shell, above all in the first row.", "CCSD(T)": "On restricted Hartree–Fock orbitals, in x2c-TZVPPall, plus MP2's change on going to x2c-QZVPPall with added diffuse functions. Hf to Hg instead have cc-pwCVTZ-PP and cc-pwCVQZ-PP, with core potentials. The valence is correlated, with any shells just under it, and the rest is frozen. It isn't extrapolated to a complete basis. Where CCSD(T)'s reference wasn't Hartree–Fock's lowest determinant, both runs of MP2 kept that reference, by maximum overlap. ", "thermal_terms": "An ideal gas at 1 bar, of rigid rotors with PBE0-D3(BJ)'s unscaled harmonic vibrations. The entropy of modes under about 100 cm⁻¹ is damped by Grimme's formula. Only one conformer counts, so entropies and free energies of floppy molecules are rough. All the methods share these terms, and the spin–orbit shift.", "charges_and_bond_orders": "Intrinsic charges and spin populations come from the DFT code's own form of intrinsic atomic orbitals, and bond orders are Wiberg–Mayer indices in similar orbitals.", "spin_orbit_coupling": "Its shift is that of self-consistent two-component PBE0, in a triple-zeta basis with spin–orbit core potentials on heavy atoms. A light degenerate radical has its first-order lowering instead, and a free F, Cl or Br atom has its hydride's shift plus that lowering (an atom's from the DFT code's built-in PBE atom)."}, "check_against_measurements": "On 30 measured transition metals' bond enthalpies (nearly all to F, Cl or methyl, and none of them to Zr or Hf), ωB97M-V is off by a mean of 18 kJ/mol (4.8%), and passes the marks that were set beforehand. Its changes between like molecules are 23% off, and 47 of the 49 clear ones have the right sign. The other methods' mean errors are PBE0-D3(BJ) 3.7%, r²SCAN-D4 6.2%, ωB97M(2) 5.3%, CCSD(T) 3.8% on 25. CCSD(T)'s leaves out 1 case with a free Cu atom or opposed spins, withheld by a rule made after this check showed that such values can be far off.", "check_of_the_search": "Of 139 random reactions that were searched again, with 2.5 times the effort and other random starts, 0 of 263 species and 2 of 32 saddles came out over 4 kJ/mol lower. The largest fall in a barrier was 41 kJ/mol (13%). The reaction enthalpies moved by a mean of 0.1 kJ/mol (0.04%). That leaves out 1 whose repeat hadn't ended.", "doubts": ["Some of these results are doubtful; see the notes after them."], "products_less_reactants": {"enthalpy_at_298_K_kJ_per_mol": {"ωB97M-V": 219.4, "PBE0-D3(BJ)": 231.2, "r²SCAN-D4": 240.7, "ωB97M(2)": 246.8, "CCSD(T)": 243.7}, "agreement": "The 5 values agree on its sign. They span 27 kJ/mol, or 13% of ωB97M-V's.", "its_parts_kJ_per_mol": {"ωB97M-V electronic energy": 247.3, "spin–orbit shift": -27.6, "PBE0-D3(BJ) zero-point energy": -1.7, "heating to 298 K": 1.3}, "PBE0-D3(BJ)_entropy_at_298_K_J_per_mol_K": 109, "ωB97M-V_Gibbs_energy_at_1_bar_kJ_per_mol": {"298 K": 187, "500 K": 164, "700 K": 140}, "D3(BJ)_dispersion's_part_of_PBE0's_value_kJ_per_mol": 5.7}, "the_broken_bond_in_PBE0-D3(BJ)": {"ligand": "I", "distances_Å": {"Cr–I": 2.521}, "bond_order": 0.82, "relaxed_force_constant_N_per_m": 154, "ligand's_intrinsic_charge_e": -0.47, "ligand's_Bader_charge_e": -0.54, "electronic_energy_to_part_the_unrelaxed_fragments_kJ_per_mol": 259, "their_relaxation_afterwards_kJ_per_mol": {"the rest": 0, "the ligand": 0}}, "ceilings_on_the_rate": {"method": "A rough ceiling, as no path was searched: the equilibrium constant, times the rate at which the two products would rejoin if every collision of hard spheres 5 Å across did so, and at most kT/h. A barrier to rejoining, a change of spin or the need to line up makes the real rate lower, perhaps by powers of ten. It's the forward rate alone, in the high-pressure limit, so a small molecule at a reactor's pressure can be far slower, and a surface far faster. The rates aren't checked against measurements, and an error of 10 kJ/mol changes one 8-fold at 300 °C. The methods share their entropies, whose error can be tenfold too, and isn't in the spread.", "200 °C": {"log10_of_the_rate_per_s": {"ωB97M-V": -8.8, "PBE0-D3(BJ)": -10.1, "r²SCAN-D4": -11.1, "ωB97M(2)": -11.8, "CCSD(T)": -11.5}, "spread_across_methods_in_powers_of_ten": 3.0, "in_ωB97M-V": {"set_by": "the products' parting", "ΔH_kJ_per_mol": 219, "log10_of_the_prefactor_of_exp(−ΔH/RT)_per_s": 15.4}}, "300 °C": {"log10_of_the_rate_per_s": {"ωB97M-V": -4.6, "PBE0-D3(BJ)": -5.6, "r²SCAN-D4": -6.5, "ωB97M(2)": -7.1, "CCSD(T)": -6.8}, "spread_across_methods_in_powers_of_ten": 2.5, "in_ωB97M-V": {"set_by": "the products' parting", "ΔH_kJ_per_mol": 220, "log10_of_the_prefactor_of_exp(−ΔH/RT)_per_s": 15.5}}, "400 °C": {"log10_of_the_rate_per_s": {"ωB97M-V": -1.6, "PBE0-D3(BJ)": -2.5, "r²SCAN-D4": -3.2, "ωB97M(2)": -3.7, "CCSD(T)": -3.5}, "spread_across_methods_in_powers_of_ten": 2.1, "in_ωB97M-V": {"set_by": "the products' parting", "ΔH_kJ_per_mol": 220, "log10_of_the_prefactor_of_exp(−ΔH/RT)_per_s": 15.5}}}, "species": [{"species": "CrI2", "name": "chromium diiodide", "formula": "CrI2", "spin": "quintet", "⟨S²⟩_in_ωB97M-V": 6.056, "spins_tried": ["singlet", "triplet", "quintet"], "starts_relaxed": {"by the learned potential": 22, "by DFT, until clearly higher": 9}, "in_PBE0-D3(BJ)": {"bonds_to_the_centre": [{"ligand": "I", "count": 2, "distances_Å": {"Cr–I": 2.521}, "bond_order": 0.82, "relaxed_force_constant_N_per_m": 154, "ligand's_intrinsic_charge_e": -0.47}], "angles_degrees": {"I–Cr–I": [151]}, "centre's_charge_e": {"intrinsic": 0.94, "Bader": 1.07}, "centre's_intrinsic_spin_population": 4.23, "dipole_moment_D": 1.61, "highest_filled_level_eV": -7.16, "orbital_gap_eV": 2.68, "zero_point_energy_kJ_per_mol": 3.1, "entropy_at_298_K_J_per_mol_K": 343, "strongest_harmonic_infrared_bands_[cm⁻¹,km/mol]": [[169, 4], [334, 89]], "atoms_Å": "Cr 0.000 0.000 0.000; I -2.311 -0.015 1.007; I 1.794 -1.035 -1.437"}}, {"species": "CrI", "name": "chromium monoiodide", "formula": "CrI", "spin": "sextet", "⟨S²⟩_in_ωB97M-V": 8.762, "spins_tried": ["doublet", "quartet", "sextet"], "starts_relaxed": {"by the learned potential": 22, "by DFT, until clearly higher": 3}, "in_PBE0-D3(BJ)": {"bonds_to_the_centre": [{"ligand": "I", "count": 1, "distances_Å": {"Cr–I": 2.542}, "bond_order": 0.79, "relaxed_force_constant_N_per_m": 135, "ligand's_intrinsic_charge_e": -0.54}], "centre's_charge_e": {"intrinsic": 0.54, "Bader": 0.6}, "centre's_intrinsic_spin_population": 5.09, "dipole_moment_D": 5.55, "highest_filled_level_eV": -6.16, "orbital_gap_eV": 3.31, "zero_point_energy_kJ_per_mol": 1.5, "entropy_at_298_K_J_per_mol_K": 270, "strongest_harmonic_infrared_bands_[cm⁻¹,km/mol]": [[249, 17]], "atoms_Å": "Cr 0.000 0.000 0.000; I -0.036 0.905 2.376"}}, {"species": "I", "name": "iodine atom", "formula": "I", "smiles": "[I]", "spin": "doublet", "⟨S²⟩_in_ωB97M-V": 0.753}], "notes_on_the_results": {"doubts": ["The DFT code warned of CrI2 in CCSD(T) (reference not lowest), so that method's value is less sure."]}, "run_times": ["search over shapes, conformers and spins, with the learned potential OrbMol-v2, 2 runs (2 to 3 atoms): 8 to 17 s each on 4 vCPUs (AMD EPYC, Intel Xeon).", "PBE0-D3(BJ) relaxations and vibrations, in the DFT code, 3 runs (1 to 3 atoms): 6 to 3,243 s each on 4 vCPUs (AMD EPYC).", "single points in four functionals, with PBE0's charges and bond orders, in the DFT code, 3 runs (1 to 3 atoms): 7 to 264 s each on 4 vCPUs (AMD EPYC).", "PBE0 single points without and with spin–orbit coupling, in the DFT code, 3 runs (1 to 3 atoms): 4 to 62 s each on 4 vCPUs (AMD EPYC).", "CCSD(T) in a triple-zeta basis, and MP2 in a quadruple-zeta one, in the DFT code, 2 runs (3 atoms): 273 to 279 s each on 8 vCPUs (AMD EPYC, Intel Xeon).", "CCSD(T) in a triple-zeta basis, and MP2 in a quadruple-zeta one, in the DFT code, 2 runs (1 to 2 atoms): 5 to 105 s each on 4 vCPUs (AMD EPYC).", "PBE0-D3(BJ) single points of the two unrelaxed fragments, in the DFT code (2 atoms): 13 s on 4 vCPUs (AMD EPYC)."]}